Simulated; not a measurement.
{"formula": "Sr2TiO4", "space_group": "I4/mmm", "property": "the optical frequencies, with the atoms that move in each", "method": {"name": "lattice dynamics at Γ, starting from the crystal as relaxed in HSE06+D3", "program": "our DFT code", "run_in": "HSE06+D3", "as_run": ["Our DFT code calculated the vibrations at Γ by perturbation theory in HSE06+D3, for the relaxed crystal."], "in_general": "The harmonic frequencies at the zone centre of the primitive cell are calculated in the ground state's own method and magnetic order, for a metal or an insulator. They leave out the longitudinal shift, anharmonicity and the rest of the zone, so they can't show that a crystal is stable. Against 15 or more crystals' measurements, r²SCAN's and HSE06's highest frequency was typically 2 or 3% off, more if soft. Our DFT code gives the force constants, or VASP the forces on displaced atoms, from which our own scripts take them. The scripts impose the crystal's symmetry and the acoustic sum rule, and find the modes."}, "notes": ["Our DFT code calculated the vibrations at Γ by perturbation theory in HSE06+D3, for the relaxed crystal."], "values": {"lowest_optical_vibration_at_Γ_in_cm⁻¹": 124, "highest_vibration_at_Γ_without_the_longitudinal_shift_in_cm⁻¹": 594}, "structure": {"cell": {"a": 3.841, "c": 12.425}, "sites": [["Sr", "4e", 0, 0, 0.3541], ["Ti", "2a", 0, 0, 0], ["O", "4c", 0, 0.5, 0], ["O", "4e", 0, 0, 0.1583]], "relaxed_in": "HSE06+D3", "starting_structure": "a measured one from the Crystallography Open Database"}, "notes_on_the_results": {"notes": ["Optical vibrations at Γ in cm⁻¹, each with the element that has the largest share of its kinetic energy: 124 (×2, 100% Sr), 155 (×2, 72% O), 211 (×2, 82% Ti), 216 (100% Sr), 229 (39% O), 254 (×2, 98% O), 288 (×2, 100% O), 317 (100% O), 364 (54% Ti), 509 (93% O), 577 (×2, 100% O), 594 (100% O). In a polar crystal these are the transverse frequencies.", "Each element's frequency in cm⁻¹, if one of its atoms moved in every primitive cell, all in step, with the other atoms held, as a root mean square over sites and directions: Sr 144, Ti 242 and O 384. That leaves out the forces between an atom and its own copies, the nearest 3.8 Å away, so an atom that moved alone could be far faster. The root mean square of all the frequencies at Γ, with the three acoustic ones as zero, is 314 cm⁻¹."]}, "run_times": {"this_calculation": ["Our DFT code, HSE06+D3 DFPT Γ-point phonons with their ground state (7 atoms, 147 k-points): 16 min on 16 vCPUs (Intel Xeon)."]}}